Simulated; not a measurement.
{"formula": "In2BP3O12", "space_group": "P6_3/m", "property": "spin–orbit splittings at the band edges", "method": {"name": "r²SCAN with spin–orbit coupling", "program": "dft", "known_error": "In our tests on 11 semiconductors with no atom heavier than tellurium, r²SCAN's split-off energies were typically 5% under the measured ones (in Carrier and Wei, arXiv:cond-mat/0403409), while its gaps are usually too narrow, and its spin splittings have had only one test against measurement (Sakano et al., arXiv:1205.3005)."}, "notes": ["The bands, and so the gap, were made self-consistent with spin–orbit coupling, with no atom moved.", "The crystal has an inversion, which with time reversal keeps every level twofold, so no band's spins are split.", "The remaining notes are on the crystal's structure and ground state.", "The gap in r²SCAN is typically 20 to 30% too narrow, by our tests."], "structure": {"cell": {"a": 8.205, "c": 7.8}, "sites": [["In", "4f", "1/3", "2/3", 0.0447], ["B", "2a", 0, 0, 0.25], ["P", "6h", 0.3501, 0.0417, 0.25], ["O", "6h", 0.0612, 0.1878, 0.25], ["O", "6h", 0.1244, 0.5131, 0.25], ["O", "12i", 0.1542, 0.735, 0.5866]], "relaxed_in": "r²SCAN", "starting_structure": "a measured one from the Crystallography Open Database"}, "values": {"r²SCAN_gap_without_the_coupling_eV": 4.86, "r²SCAN_gap_with_the_coupling_eV": 4.86, "valence_top_at": "Γ", "conduction_bottom_at": "Γ", "valence_spin_splitting_meV": 0, "valence_spin_splitting_coefficient_α_eV_Å": 0, "conduction_spin_splitting_meV": 0, "conduction_spin_splitting_coefficient_α_eV_Å": 0}, "ground_state": {"method": "r²SCAN", "program": "dft", "energy_above_hull_meV_per_atom": 11, "magnetic_order": "none"}, "notes_on_the_results": {"notes": ["Without the coupling, neither edge is a threefold level that lies clear of the other bands, so no split-off energy is given."]}, "run_times": {"this_property": ["r²SCAN+SOC single point with band energies (36 atoms, 3×3×3 k-mesh, with a search for the band edges over many further k-points): 19 s on 16 vCPUs (AMD EPYC)."]}}